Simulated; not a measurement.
{"step": "Ni(iPr-amd)2* → Ni(CH3CH(CH2)NC(CH3)NCH(CH3)CH3)(iPr-amd)* + H*", "covered_by": "CH3CH(CH2)CH3*, 3 in the cell, or 1.8 a nm²", "abbreviations": {"CH3CH(CH2)CH3": "isobutyl, C4H9", "iPr-amd": "N,N'-diisopropylacetamidinate, C8H17N2"}, "face": "NiAl(110)", "about": "Part of a network of reactions for the thermal atomic layer deposition of NiAl on itself. The slab was cut from the crystal at rev-vdW-DF2's lattice (a = 2.881 Å), and is 6.2 Å thick, with its lowest 50% of atoms held and Al and Ni outermost. In rev-vdW-DF2 it had the lowest surface energy of 8 endings of 5 low-index faces that aren't polar, each in its smallest cell, at chemical potentials midway between those of the film's equilibria with its two neighbouring solids. In rev-vdW-DF2's tests of this slab with Cl, CO and an adatom, a finer k-mesh than the energies' moved an energy of adsorption by up to 0.02 eV (1.2%), a wider cell (where the site was the same) by 0.01 eV (1.1%), and more held layers by 0.04 eV (2.9%), where the percentages are of those energies' mean size.", "method": "Plane-wave PAW DFT in our DFT code. rev-vdW-DF2 made the structures and vibrations, from starts that learned potentials proposed, and r²SCAN+rVV10, optB88-vdW and RPBE are single points on those structures. optB88-vdW is close kin to rev-vdW-DF2, so their agreement shows little. RPBE has no dispersion, so it binds large fragments too weakly, to the slab and to each other. A star marks what is adsorbed. Energies are electronic, with no zero-point energy unless they say so. PET-MAD ran with D3 dispersion. The slab is Al56Ni56, with its lowest 56 atoms held, in a cell of 1.64 nm² by 25 Å, with a dipole correction. Its k-mesh is 2×2 shifted for structures and 3×3 for energies, which are extrapolated from a Gaussian smearing of 0.2 eV. Each energy had a search for lower electronic states. rev-vdW-DF2's also tested for a magnet, and the other methods have spin only where it found one. In a bond or a structure the slab's atoms are marked (s) and the layer's (l), and z is from the slab's highest atom under the layer alone. Atoms count as bonded within 1.22 times the sum of their covalent radii plus 0.1 Å, and hollows of different stacking aren't told apart. Wavenumbers are with the slab held still, so by the reduced mass the stretch of a bond to one of its atoms is too low, by up to about half where that atom is much the lighter. The layer is held still too, so the stretch of a heavy atom's bond to one of its light atoms can be several times too low. The layer's copies are spectators, and whatever the equation names is added to them. Every structure has that same count, which stay whole on the slab but are arranged anew, and its energy is taken against the layer alone, as its own search arranged it, which needn't be the lowest way. What is added can squeeze the spectators into the rest of a small cell, which can cost more than on a wide face at this coverage. Only a metal atom that is added, bare or in a complex, may bond to spectators, and not if one of its ligands is their like. Any other bond to one counts as another species, and so as another step. Whether such a layer would form, or last at a process's temperature, isn't tested here. Each reactant and product is at its lowest found, in a cell of its own with the whole layer. But Ni(iPr-amd)2* was sought by landing the free molecule, so a lower form may lie behind a barrier. A path may pass through such a form, and the values still count from the given one.", "the_layer_alone_in_rev-vdW-DF2": {"copies_by_their_bonds": {"C to 1 Al": 2, "C to 1 Al and 1 Ni": 1}}, "search": "The learned potential PET-MAD began 18 scans and 40 guesses with the bonds half made, tried tops in 64 further arrangements of the spectators, and refined the lowest. A further search put DFT's top on the clean face among the spectators. Another search began from a low pose of Ni(iPr-amd)2* that DFT had relaxed. DFT tried only the lowest few paths, and a lower one may exist. Moves between sites, of the spectators too, are taken to be faster than the step.", "known_errors": ["Against 15 barriers of small molecules on Ru, Rh, Ir and NiAl, derived from measurements (three are those of functionals that match molecular beams, one of them RPBE), the mean absolute error was 0.41 eV (46% of the mean size) in rev-vdW-DF2, 0.50 (55%) in r²SCAN+rVV10, 0.35 (39%) in optB88-vdW and 0.16 (18%) in RPBE. On average rev-vdW-DF2 put the 7 from the gas 0.56 eV (77%) too low, the 5 splittings on the surface 0.29 eV (31%) too low and the 3 recombinations 0.28 eV (22%) too high. In rev-vdW-DF2, 29 differences between them of over 0.2 eV (0.87 on average) were 58% off, and 86% had the right sign. So rev-vdW-DF2 missed our pass mark (0.2 eV and 25%, with differences under 50% off and 85% right in sign). RPBE met it. Trends between faces are barely tested. No measured case had a halogen, a precursor or a large ligand, or was on Mo or a silicide.", "In all 26 whole reactions that were checked against tabulated enthalpies (of metal halides, carbonyls and RuO₄), all four methods put the way from the gaseous precursor to the film too far uphill, by a mean 1.6 to 1.9 eV a molecule (47% to 57% of the mean size). Their spread doesn't show this error, and how it's shared among the steps is unknown.", "That check is of clean faces. Among spectators only two values were checked, water's binding among O on Ru and CO's barrier to burning among O on Rh (with 0.44 of a layer, against the measured 0.5), and the mean absolute error was 0.18 eV (20% of the mean size) in rev-vdW-DF2, 0.33 (37%) in r²SCAN+rVV10, 0.18 (21%) in optB88-vdW and 0.27 (30%) in RPBE. These are too few for a pass.", "A lower arrangement may exist. A fragment that is no step's reactant has seldom had such a start.", "Of 161 random states and tops on covered faces, a search twice as long from another seed found one lower by over 0.1 eV for 29 (18%), by 1.12 eV at most, and only a higher one for 25. It found one for 1 of the 2 that had none.", "In 14 random cases with no spin in the narrower cells, VASP's r²SCAN+rVV10 gave the saddles' heights over their two ends within 0.008 eV of this program's on average (1.0% of their mean size), and 0.04 eV at worst."], "outcome": "The top is a saddle that was converged on DFT's forces, with a negative curvature along its mode. DFT relaxations from its two sides gave the structures before and after it. Those could stop at 0.05 eV/Å, so either may be a shelf and no true minimum.", "top_above_the_reactants_eV": {"covered": {"rev-vdW-DF2": 1.01, "r²SCAN+rVV10": 0.96, "optB88-vdW": 1.15, "RPBE": 1.18, "range": "0.22 eV, 20% of their mean size (0.19 eV without RPBE)"}, "clean": {"rev-vdW-DF2": 0.97, "r²SCAN+rVV10": 0.77, "optB88-vdW": 1.09, "RPBE": 1.24}}, "top_above_the_free_molecule_eV": {"covered": {"rev-vdW-DF2": -0.71, "r²SCAN+rVV10": -0.82, "optB88-vdW": -1.12, "RPBE": 3.64, "range": "4.76 eV, 303% of their mean size (0.41 eV without RPBE)", "signs": "differ, but only by RPBE's"}, "clean": {"rev-vdW-DF2": -1.1, "r²SCAN+rVV10": -1.46, "optB88-vdW": -1.27, "RPBE": 2.24}}, "rise_of_the_top_from_the_clean_face_eV": {"rev-vdW-DF2": 0.39, "r²SCAN+rVV10": 0.64, "optB88-vdW": 0.15, "RPBE": 1.41, "range": "1.26 eV, 195% of their mean size (0.49 eV without RPBE)", "signs": "agree"}, "rates": {"about": "By transition-state theory, at kT/h over the highest in free energy of the top and the two sides, with no tunnelling, diffusion or count of equivalent paths. Where two fragments meet, a constant is per site, and is to be multiplied by both coverages. The adsorbate's atoms vibrate harmonically on a rigid slab, with imaginary modes and those under 50 cm⁻¹ raised to that, which understates the entropy of what is loosely bound. They leave out the layer's own vibrations and the entropy of its arrangements. The products apart have no energy here, so no rise to them is counted.", "°C": [200, 300, 400], "forward": {"rev-vdW-DF2_zero_point_change_to_the_top_eV": -0.16, "rev-vdW-DF2_prefactor_over_the_top_at_300_°C_per_s": "4.3e+12", "log10_rate_constant_per_s": {"rev-vdW-DF2": [3.6, 5.2, 6.3], "r²SCAN+rVV10": [4.1, 5.7, 6.7], "optB88-vdW": [2.0, 3.9, 5.3], "RPBE": [1.7, 3.7, 5.1], "range": [2.4, 2.0, 1.6], "range_without_RPBE": [2.1, 1.8, 1.4]}}, "from_the_gas": {"about": "Of an ideal gas that is trapped at every collision, and then either leaves or takes this step, on 15 sites a nm². It assumes a free way to where the path begins, which may be a ready hole in the layer, so the real chance may be orders of magnitude lower.", "collisions_per_site_and_s_at_10_Pa": [4400.0, 4000.0, 3700.0], "log10_chance_per_collision_if_the_way_in_is_free": {"rev-vdW-DF2": [-2.0, -3.4, -4.4], "r²SCAN+rVV10": [-0.9, -2.5, -3.6], "optB88-vdW": [0.0, -0.2, -1.3], "RPBE": [-48.4, -41.7, -37.0], "range": [48.4, 41.5, 35.7], "range_without_RPBE": [2.0, 3.2, 3.1]}}}, "in_rev-vdW-DF2": {"apart": {"Ni(iPr-amd)2*": "Ni to 2 Al and 2 Ni; N to 1 Al (×2)"}, "along_the_path": {"before": {"eV_against_the_top_on_the_structures_mesh": -0.99, "parting_C48–H51_Å": 1.1, "bonded": "Ni to 2 Al and 2 Ni; N to 1 Al (×2)"}, "top": {"eV_against_the_top_on_the_structures_mesh": 0.0, "parting_C48–H51_Å": 1.58, "bonded": "Ni to 2 Al and 2 Ni; N to 1 Al (×2); C to 1 Ni; H to 1 Ni"}, "after": {"eV_against_the_top_on_the_structures_mesh": -0.52, "parting_C48–H51_Å": 2.39, "bonded": "Ni to 2 Al and 2 Ni; N to 1 Al (×2); C to 1 Ni; H to 1 Al and 2 Ni"}}, "at_the_top": {"bonds_to_the_slab_Å": {"Ni1–Al(s)": [2.66, 2.85], "Ni1–Ni(s)": [2.67, 2.69], "N7–Al(s)": [2.01], "N45–Al(s)": [1.98], "C48–Ni(s)": [2.15], "H51–Ni(s)": [1.54]}, "own_bonds_Å": {"C2–C6": 1.5, "Ni1–N7": 1.97, "C6–N7": 1.42, "N7–C8": 1.52, "C8–C10": 1.52, "C8–C14": 1.54, "C6–N18": 1.29, "N18–C19": 1.47, "C19–C21": 1.52, "C19–C25": 1.53, "C29–C33": 1.49, "Ni1–N34": 2.1, "C33–N34": 1.29, "N34–C35": 1.48, "C35–C37": 1.53, "C35–C41": 1.53, "Ni1–N45": 1.97, "C33–N45": 1.42, "N45–C46": 1.5, "C46–C48": 1.52, "C46–C52": 1.53}, "bader_charge_e": -1.05, "bader_charges_e": {"Ni1": 0.55, "C2": -0.02, "C6": 0.97, "N7": -1.24, "C8": 0.3, "C10": -0.02, "C14": 0.01, "N18": -1.13, "C19": 0.35, "C21": 0.01, "C25": 0.03, "C29": -0.01, "C33": 0.97, "N34": -1.13, "C35": 0.34, "C37": 0.02, "C41": 0.02, "N45": -1.25, "C46": 0.31, "C48": -0.17, "C52": 0.01}, "work_function_eV": {"the_layer_alone": 4.25, "with_it": 3.41}, "wavenumbers_cm-1": "1049i 51 67 74 80 92 93 97 109 118 126 133 135 139 149 157 161 161 185 195 205 210 215 221 225 229 239 247 254 268 276 287 291 296 305 320 330 343 362 372 379 405 432 437 453 463 474 496 511 558 562 577 596 622 639 693 730 774 788 798 804 865 869 895 897 907 908 920 934 937 939 956 960 962 997 999 1007 1011 1046 1083 1086 1105 1112 1115 1120 1127 1128 1142 1154 1158 1160 1213 1227 1284 1286 1303 1308 1316 1321 1332 1334 1337 1341 1341 1347 1349 1350 1359 1361 1370 1387 1402 1405 1417 1421 1422 1430 1431 1435 1436 1438 1440 1445 1446 1447 1451 1455 1458 1466 1613 1628 1732 2851 2869 2885 2900 2905 2911 2936 2941 2945 2947 2954 2957 2968 2970 2982 2987 2993 3003 3005 3006 3008 3008 3011 3012 3012 3015 3025 3025 3031 3031 3045 3047 3065", "to_the_nearest_spectators_Å": ["H20–H(l) 1.98", "H49–H(l) 2.04", "H30–H(l) 2.07"], "structure_Å": "Ni1 0.00 0.00 2.08; C2 3.35 -1.96 3.26; H3 3.98 -1.96 2.35; H4 3.96 -1.64 4.12; H5 3.05 -3.00 3.40; C6 2.16 -1.08 3.02; N7 1.04 -1.65 2.35; C8 0.52 -2.82 3.17; H9 1.19 -3.67 2.95; C10 -0.89 -3.22 2.77; H11 -0.86 -4.02 2.01; H12 -1.45 -3.64 3.62; H13 -1.45 -2.37 2.37; C14 0.61 -2.52 4.68; H15 0.05 -3.28 5.24; H16 0.18 -1.53 4.91; H17 1.64 -2.52 5.06; N18 2.01 0.17 3.31; C19 3.07 0.88 4.04; H20 4.04 0.37 3.87; C21 3.23 2.30 3.53; H22 4.11 2.77 4.00; H23 2.35 2.91 3.78; H24 3.37 2.33 2.44; C25 2.77 0.84 5.54; H26 1.80 1.31 5.76; H27 2.74 -0.20 5.91; H28 3.55 1.38 6.09; C29 -3.28 1.90 3.22; H30 -3.12 2.62 4.04; H31 -4.11 1.24 3.51; H32 -3.58 2.46 2.32; C33 -2.03 1.13 2.93; N34 -1.66 -0.02 3.38; C35 -2.44 -0.83 4.33; H36 -1.79 -1.69 4.55; C37 -2.66 -0.11 5.66; H38 -3.04 -0.82 6.40; H39 -3.39 0.71 5.58; H40 -1.72 0.31 6.04; C41 -3.72 -1.41 3.73; H42 -3.54 -1.89 2.76; H43 -4.50 -0.65 3.58; H44 -4.13 -2.17 4.42; N45 -1.04 1.67 2.07; C46 -0.43 2.95 2.59; H47 0.59 2.94 2.16; C48 -1.16 4.18 2.08; H49 -0.54 5.07 2.20; H50 -2.08 4.37 2.67; H51 -2.19 3.74 0.97; C52 -0.27 2.96 4.12; H53 0.39 3.79 4.40; H54 0.18 2.02 4.47; H55 -1.23 3.11 4.64; Al(s) -1.21 1.66 0.10; Al(s) 1.17 -1.65 0.35; Ni(s) 1.14 0.80 -0.20; Ni(s) -1.15 -0.78 -0.22; Ni(s) -1.18 4.26 -0.07; H(l) 4.92 -0.12 2.17; H(l) 1.29 5.79 1.62; H(l) -4.17 4.40 3.99"}}, "notes": ["The two faces' tops are bound in unlike ways, so their difference includes a change of path.", "In RPBE the reactant lies above the free molecule at this structure, so barriers and rates from that state mean little there."], "doubts": ["The barrier to getting through the layer from the gas has no estimate here, and may be what limits this step."], "run_times": ["a search for a fragment's layers with the learned potential PET-MAD (255 atoms): 14,221 s on 16 vCPUs (Intel Xeon).", "anneals by molecular dynamics, and relaxations with a learned potential, and not DFT (151 atoms): 78 s on one shared H100.", "relaxations with a learned potential, and not DFT (151 atoms): 2 s on one shared H100.", "rev-vdW-DF2 relaxation of a slab in our DFT code, 4 runs (151 atoms): 219 to 571 s each on 16 vCPUs (AMD EPYC, Intel Xeon).", "rev-vdW-DF2 single point on a slab in our DFT code, with a search for lower electronic states, 2 runs (151 atoms): 136 to 860 s each on 16 vCPUs (Intel Xeon).", "a search for a fragment's poses with the learned potential PET-MAD (167 atoms): 935 s on 16 vCPUs (AMD EPYC).", "a search for a step's saddles with the learned potential PET-MAD, 4 runs (167 to 206 atoms): 1,125 to 2,784 s each on 16 vCPUs (AMD EPYC).", "a search for a fragment's poses among spectators with the learned potential PET-MAD (206 atoms): 1,797 s on 16 vCPUs (Intel Xeon).", "rev-vdW-DF2 search for a saddle and its ends in our DFT code, with the learned potential PET-MAD choosing the steps, 2 runs (206 atoms): 2,186 to 2,388 s each on 16 vCPUs (AMD EPYC, Intel Xeon).", "r²SCAN+rVV10 single point on a slab in our DFT code, with a search for lower electronic states (151 atoms): 260 s on 16 vCPUs (AMD EPYC).", "optB88-vdW single point on a slab in our DFT code, with a search for lower electronic states (151 atoms): 206 s on 16 vCPUs (Intel Xeon).", "RPBE single point on a slab in our DFT code, with a search for lower electronic states (151 atoms): 88 s on 16 vCPUs (Intel Xeon).", "rev-vdW-DF2 single point on a slab in our DFT code, with a search for lower electronic states (206 atoms): 262 s on 32 vCPUs (AMD EPYC).", "r²SCAN+rVV10 single point on a slab in our DFT code, with a search for lower electronic states (206 atoms): 148 s on 32 vCPUs (AMD EPYC).", "optB88-vdW single point on a slab in our DFT code, with a search for lower electronic states (206 atoms): 81 s on 32 vCPUs (AMD EPYC).", "RPBE single point on a slab in our DFT code, with a search for lower electronic states (206 atoms): 43 s on 32 vCPUs (AMD EPYC).", "rev-vdW-DF2 force constants of an adsorbate by finite differences in our DFT code, 10 runs (206 atoms): 824 to 2,060 s each on 16 vCPUs (AMD EPYC, Intel Xeon)."]}